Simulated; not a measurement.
{"formula": "Si2H2S3", "space_group": "P-42_1c", "property": "Bader charges", "method": {"name": "r²SCAN+rVV10, with Bader's analysis of the density", "program": "our DFT code", "known_error": "In our tests on over 100 crystals, our DFT code's and VASP's mean charges of an element differed by 0.01 e in the median, and by about 0.3 e at most, in perchlorates, where our DFT code's match a calculation with all the electrons."}, "notes": ["A Bader charge is not an oxidation state: in a salt it's usually smaller, and in an alloy it also counts how the atoms share the space.", "Our own script averages the atoms' charges, and gives any maximum of the density on a bond between two like atoms of a non-metal or metalloid to those atoms.", "The remaining notes are on the crystal's structure and ground state.", "In a crystal of molecules, the gap in r²SCAN+rVV10 was typically 35 to 45% narrower than by G₀W₀ in our tests."], "values": {"mean_charges_e": {"Si": 2.7, "H": -0.64, "S": -1.37}, "mean_basin_volumes_Å3": {"Si": 5.8, "H": 11.2, "S": 31.3}}, "structure": {"cell": {"a": 7.661, "c": 8.725}, "sites": [["Si", "8e", 0.0664, 0.2083, 0.1341], ["H", "8e", 0.1112, 0.3593, 0.2312], ["S", "4c", 0, 0, 0.2862], ["S", "8e", 0.1503, 0.706, 0.9984]], "relaxed_in": "r²SCAN+rVV10", "starting_structure": "a calculated one from the Materials Project"}, "ground_state": {"method": "r²SCAN+rVV10", "program": "our DFT code", "energy_above_hull_meV_per_atom": 0, "magnetic_order": "none"}, "notes_on_the_results": {"notes": ["The remaining notes are on the crystal's structure and ground state.", "An estimate puts this formula's other structure higher. It rests on a stored DFT result in our DFT code's r²SCAN, shifted by a fit to the scale of our DFT code's r²SCAN+rVV10. Only the shift depends on a structure that a learned potential relaxed."]}, "run_times": {"this_property": ["Our DFT code, r²SCAN+rVV10 single point with Bader charges (28 atoms, 5×5×5 k-mesh): 15 s on 16 vCPUs (AMD EPYC)."]}}